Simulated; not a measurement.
{"material": "amorphous As₃₁Te₅₀Se₁₉", "nominal_atomic_percent": {"As": 31.0, "Se": 19.0, "Te": 50.0}, "how_its_cells_were_made": "A learned potential (a NEP) cooled 6 melts of about 100 atoms (starting temperature 1200 K) at 0.7 K/ps, under 0.3 GPa, and another, PET-MAD, annealed them. VASP, in r²SCAN+rVV10 without spin, then relaxed each glass's atoms and volume at 0 K. The melts were cooled under a load, which was chosen to bring six trial glasses near their measured densities. So fast a quench leaves more disorder than a real glass has, and the composition may really crystallise or unmix.", "cell": "Number 5 of 6. One cell's values scatter about the glass's.", "atoms_in_the_cell": {"As": 30, "Se": 19, "Te": 49}, "structure": {"method": "A learned potential's quench, last relaxed in r²SCAN+rVV10 by our DFT code.", "cubic_cell_side_angstrom": 14.86, "positions_angstrom": {"As": [[7.48, 3.7, 5.59], [1.7, 9.72, 12.2], [6.3, 14.83, 14.81], [11.77, 3.32, 7.73], [8.36, 5.15, 13.82], [4.12, 5.06, 5.16], [1.14, 3.32, 4.07], [3.45, 10.09, 8.56], [14.76, 7.34, 0.61], [9.61, 5.94, 2.24], [6.31, 11.25, 7.46], [1.55, 13.55, 3.63], [4.73, 12.16, 2.28], [11.79, 0.86, 14.08], [0.18, 4.43, 11.63], [1.58, 7.47, 2.44], [3.81, 13.88, 7.63], [1.39, 13.05, 10.21], [14.06, 13.87, 1.08], [5.28, 5.6, 0.33], [1.61, 6.37, 12.25], [8.25, 3.85, 7.96], [6.7, 3.45, 2.62], [8.34, 10.85, 4.44], [11.98, 0.47, 9.72], [11.5, 8.82, 2.97], [4.0, 3.21, 6.87], [2.95, 1.99, 9.85], [13.31, 9.44, 12.79], [1.73, 4.18, 9.63]], "Se": [[9.55, 7.77, 3.86], [6.2, 13.65, 7.35], [3.94, 8.81, 12.37], [1.73, 5.33, 5.23], [6.04, 10.59, 5.12], [5.92, 1.93, 6.18], [4.68, 13.07, 0.04], [6.28, 6.15, 13.05], [12.14, 2.87, 10.06], [3.78, 13.07, 9.9], [3.32, 5.68, 10.72], [14.14, 0.3, 13.91], [0.81, 0.43, 2.18], [13.1, 6.09, 1.86], [5.9, 3.24, 0.32], [7.22, 5.85, 2.62], [10.23, 5.2, 7.78], [11.98, 11.84, 10.35], [4.2, 3.97, 3.07]], "Te": [[2.63, 5.48, 14.65], [2.18, 2.68, 13.83], [13.84, 4.84, 7.21], [5.28, 0.11, 12.29], [9.37, 8.87, 8.71], [12.03, 9.64, 9.0], [9.56, 7.32, 14.72], [7.77, 10.53, 1.9], [11.41, 11.24, 12.78], [1.0, 9.58, 3.95], [0.93, 0.79, 10.87], [9.04, 1.99, 12.19], [11.92, 3.53, 13.92], [10.45, 10.72, 1.37], [13.51, 3.71, 4.68], [9.58, 2.33, 4.8], [6.55, 5.66, 8.75], [13.89, 9.78, 0.48], [3.65, 7.89, 7.07], [2.79, 11.71, 6.56], [3.25, 8.43, 0.7], [6.44, 7.76, 6.88], [9.46, 2.68, 2.05], [2.08, 1.63, 5.93], [12.5, 7.65, 6.24], [7.72, 9.82, 12.7], [13.92, 0.44, 7.84], [4.35, 2.75, 12.14], [1.61, 12.3, 12.7], [12.09, 7.05, 12.62], [11.75, 10.19, 5.19], [12.93, 14.86, 5.3], [7.12, 14.73, 2.92], [7.84, 0.65, 10.12], [8.02, 12.48, 11.79], [4.45, 14.31, 3.78], [14.04, 12.43, 4.48], [8.82, 13.46, 4.69], [13.7, 6.38, 10.38], [8.86, 11.49, 7.87], [5.9, 9.32, 10.76], [9.49, 4.72, 11.51], [0.31, 8.38, 6.4], [13.88, 3.81, 1.02], [9.89, 0.38, 8.14], [8.64, 13.79, 14.13], [2.13, 11.68, 1.83], [11.74, 0.12, 1.75], [1.11, 9.6, 9.63]]}}, "density": {"method": "The volume that VASP's r²SCAN+rVV10 gave after the learned potential's quench.", "known_error": "It was about 4% under the measured density in 32 chalcogenide glasses and films.", "g_per_cm3": 5.06}, "thermal_conductivity": {"method": "Calculated by the harmonic theory of Allen and Feldman, in r²SCAN+rVV10 without spin, by our plane-wave PAW DFT code. That relaxed the cell's atoms again at its volume, to 0.003 eV/Å, and found its force constants by perturbation theory, at 300 eV and Γ. They were interpolated to 4×4×4 wavevectors, with the long-ranged forces of the Born charges. A mode's diffusivity sums its couplings to the others by the heat flux, and we gave that sum's delta function a Gaussian's standard deviation of 0.31 meV, which is four spacings of the lower half of the modes. The modes have Bose–Einstein statistics, and the structure is frozen at every temperature. Anharmonicity, the long free paths of sound waves, any electrons' heat and a film's interfaces are left out.", "known_error": "It usually reads low, and it failed its check on changes. For about 35 chalcogenide glasses and films at room temperature, it gave a median of about 0.75 of the measured value, and 0.6 to 1.15 for eight in ten. Most bulk selenides read about 0.7, as did Ge₂Sb₂Te₅, the best-measured film, while one laboratory's films and two Te-rich glasses mostly read high. It followed the changes among bulk Ge–Ga–Se glasses, but among like tellurides it did worse than assuming none. Other temperatures are unchecked, and many such glasses soften or crystallise below 600 K.", "at_300_k_w_per_m_k": 0.123, "along_x_y_and_z_at_300_k_w_per_m_k": [0.129, 0.121, 0.119], "by_temperature_w_per_m_k": {"100 K": 0.117, "150 K": 0.12, "200 K": 0.122, "250 K": 0.123, "300 K": 0.123, "400 K": 0.124, "500 K": 0.124, "600 K": 0.124}}, "dielectric_response": {"method": "Perturbation theory in r²SCAN+rVV10 by our DFT code, on one shifted k-point, with the ions' part from the harmonic modes at Γ. One soft mode can dominate that part in a cell.", "known_error": "These weren't checked against measurements, and defect levels in a quenched cell's gap can inflate them. In 99 chalcogenide cells the electronic constant was a median 6% above that of a method in VASP, and the static one 9%. In this cell, the program warned that the k-points may be too few for this response.", "electronic_dielectric_constant": 12.9, "static_dielectric_constant": 21.3, "mean_born_charges_e": {"As": 1.31, "Se": -1.33, "Te": -0.29}}, "run_times": ["r²SCAN+rVV10 relaxation, perturbation theory with a field and Allen–Feldman sums in our DFT code (98 atoms): 1,380 s on 16 vCPUs (AMD EPYC)."]}